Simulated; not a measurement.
{"formula": "CaZnAl3", "space_group": "I-4m2", "property": "plasma frequency and Fermi velocity", "method": {"name": "r²SCAN", "program": "The DFT code and BoltzTraP2 26.3.1", "known_error": "In our tests on 28 metals, its plasma frequencies missed the measured ones by 13% in the median and were mostly too high, most of all in the magnets Fe and FeSn, at 1.7 and 2.6 times the measured."}, "notes": ["BoltzTraP2 interpolated the bands from 187 irreducible k-points. The sums over the Fermi surface are at 300 K, without spin–orbit coupling. The plasma frequency is Drude's, unscreened. All electrons are taken to have one mean free path λ, which isn't calculated. Correlations that make electrons heavier are left out."], "structure": {"cell": {"a": 4.219, "c": 11.332}, "sites": [["Ca", "2a", 0, 0, 0], ["Zn", "2c", 0, 0.5, 0.25], ["Al", "2d", 0, 0.5, 0.75], ["Al", "4e", 0, 0, 0.3869]], "relaxed_in": "r²SCAN", "starting_structure": "a calculated one from the Open Quantum Materials Database"}, "values": {"plasma_frequency_eV": 4.72, "rms_fermi_velocity_1e5_m_per_s": 9.48, "resistivity_times_mean_free_path_1e-16_ohm_m2": 22.4, "lowest_plasma_frequency_eV": 2.87, "highest_plasma_frequency_eV": 5.42, "resistivity_times_mean_free_path_along_best_axis_1e-16_ohm_m2": 17.5, "resistivity_times_mean_free_path_along_worst_axis_1e-16_ohm_m2": 50.0}, "ground_state": {"method": "r²SCAN", "program": "dft", "energy_above_hull_meV_per_atom": 60, "magnetic_order": "none"}, "notes_on_the_results": {"notes": ["The plasma frequency is 5.42 eV in the ab plane and 2.87 along c, with a root mean square of 4.72. On their own k-mesh, these sums have 0.19 states per eV and atom at the Fermi level.", "The resistivity times λ is 17.5 × 10⁻¹⁶ Ω m² in the ab plane and 50.0 along c, with a harmonic mean of 22.4.", "The remaining notes are on the crystal's structure and ground state.", "The crystal lies 60 meV per atom above another structure of this formula, one from OQMD in space group I4mm."]}, "run_times": {"this_property": ["r²SCAN single point with band energies, 3 runs (5 atoms, 512 k-points): from 16 s (bands at 87 k-points) to 26 s (bands at 320 k-points) on 4 vCPUs (Intel Xeon), summing to 64 s.", "BoltzTraP2, band interpolation and Boltzmann transport, 2 runs (5 atoms, 3 bands): 12 s (87 irreducible k-points) and 13 s (187 irreducible k-points) on 4 vCPUs (AMD EPYC).", "Together these used 5.9 vCPU-minutes."]}}